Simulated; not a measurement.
{"series": "Al(N(CH3)2)3F* → Al(N(CH3)2)3* + F*, on the clean faces of conductors", "what_changes": "the face", "about": "These values are gathered from the members' own records, and the series may have further members that aren't given here. A pair of members is compared in the methods that have both. The methods disagree on it if two put it in opposite orders, each by more than any stated margin, and it's otherwise too close to tell if one is within that margin. Signs are counted likewise. A percentage is null where the mean size is within the margin. Agreement between methods doesn't show that they're right.", "quantities": [{"quantity": "the reaction's energy, in eV", "methods_and_checks": ["Plane-wave PAW DFT. rev-vdW-DF2 made the structures and vibrations, from starts that learned potentials proposed, and r²SCAN+rVV10, optB88-vdW and RPBE are single points on those structures. optB88-vdW is close kin to rev-vdW-DF2, so their agreement shows little, and RPBE has no dispersion, so it binds large fragments too weakly. A star marks what is adsorbed. Each fragment is alone in its cell on a clean face, where a film that grows is crowded and rough. Energies are electronic, with no zero-point energy unless they say so. Against 9 binding energies of H, O and small molecules on Ru, Rh and Ir, derived from measurements, the mean absolute error was 0.33 eV (29% of the mean size) in rev-vdW-DF2, 0.49 (43%) in r²SCAN+rVV10, 0.33 (29%) in optB88-vdW and 0.29 (25%) in RPBE. In rev-vdW-DF2, all of them were too strong. RPBE's error is mostly that of NH₃ and two alkanes, which it binds too weakly or not at all. In rev-vdW-DF2, 7 differences between them of over 0.2 eV (0.61 on average) were 25% off, and 100% had the right sign. So rev-vdW-DF2 missed our pass mark (0.2 eV and 25%, with differences under 50% off and 85% right in sign). Trends between faces are barely tested. No measured case had a halogen, a precursor or a large ligand, or was on Mo or a compound. In all 26 whole reactions that were checked against tabulated enthalpies (of metal halides, carbonyls and RuO₄), all four methods put the way from the gaseous precursor to the film too far uphill, by a mean 1.6 to 1.9 eV a molecule (47% to 57% of the mean size). Their spread doesn't show this error, and how it's shared among the steps is unknown."], "members": [{"member": "Al₃Ta(110)", "rev-vdW-DF2": -0.11, "r²SCAN+rVV10": -0.12, "optB88-vdW": -0.04, "RPBE": -0.29}, {"member": "Al₃Ti(110)", "rev-vdW-DF2": 0.02, "r²SCAN+rVV10": -0.01, "optB88-vdW": 0.1, "RPBE": -0.14}, {"member": "D0₂₃-ZrAl₃(110)", "rev-vdW-DF2": -0.21, "r²SCAN+rVV10": -0.2, "optB88-vdW": -0.13, "RPBE": -0.36}, {"member": "IrAl(110)", "rev-vdW-DF2": 0.47, "r²SCAN+rVV10": 0.69, "optB88-vdW": 0.37, "RPBE": -0.09}, {"member": "RhAl(110)", "rev-vdW-DF2": 0.41, "r²SCAN+rVV10": 0.59, "optB88-vdW": 0.34, "RPBE": -0.16}, {"member": "RuAl(100)", "rev-vdW-DF2": 0.24, "r²SCAN+rVV10": 0.34, "optB88-vdW": 0.23, "RPBE": -0.08}, {"member": "RuAl(110)", "rev-vdW-DF2": 0.37, "r²SCAN+rVV10": 0.44, "optB88-vdW": 0.42, "RPBE": 0.24}, {"member": "γ-TiAl(110)", "rev-vdW-DF2": 0.22, "r²SCAN+rVV10": 0.25, "optB88-vdW": 0.3, "RPBE": 0.13}], "agreement": {"margin": 0.05, "all methods but RPBE": {"on_each_member's_sign": {"agree": 6, "disagree": 0, "too_close_to_tell": 2}, "on_each_pair's_order": {"agree": 23, "disagree": 2, "too_close_to_tell": 3}}, "all methods": {"on_each_member's_sign": {"agree": 3, "disagree": 4, "too_close_to_tell": 1}, "on_each_pair's_order": {"agree": 18, "disagree": 6, "too_close_to_tell": 4}}, "r²SCAN+rVV10 against rev-vdW-DF2": {"on_each_member's_sign": {"agree": 7, "disagree": 0, "too_close_to_tell": 1}, "on_each_pair's_order": {"agree": 26, "disagree": 0, "too_close_to_tell": 2}, "mean_difference": 0.0712, "mean_absolute_difference_as_percent_of_the_mean_size": 31.7, "mean_absolute_difference_in_changes_between_members_as_percent_of_their_mean_size": 35.7}, "optB88-vdW against rev-vdW-DF2": {"on_each_member's_sign": {"agree": 6, "disagree": 0, "too_close_to_tell": 2}, "on_each_pair's_order": {"agree": 23, "disagree": 0, "too_close_to_tell": 5}, "mean_difference": 0.0225, "mean_absolute_difference_as_percent_of_the_mean_size": 26.3, "mean_absolute_difference_in_changes_between_members_as_percent_of_their_mean_size": 27.3}, "RPBE against rev-vdW-DF2": {"on_each_member's_sign": {"agree": 4, "disagree": 3, "too_close_to_tell": 1}, "on_each_pair's_order": {"agree": 19, "disagree": 4, "too_close_to_tell": 5}, "mean_difference": -0.27, "mean_absolute_difference_as_percent_of_the_mean_size": 105.4, "mean_absolute_difference_in_changes_between_members_as_percent_of_their_mean_size": 71.6}}}, {"quantity": "the barrier, as the rise from the reactants to the highest of them, the top and the products, in eV", "methods_and_checks": ["Plane-wave PAW DFT. rev-vdW-DF2 made the structures and vibrations, from starts that learned potentials proposed, and r²SCAN+rVV10, optB88-vdW and RPBE are single points on those structures. optB88-vdW is close kin to rev-vdW-DF2, so their agreement shows little, and RPBE has no dispersion, so it binds large fragments too weakly. A star marks what is adsorbed. Each fragment is alone in its cell on a clean face, where a film that grows is crowded and rough. Energies are electronic, with no zero-point energy unless they say so. Against 15 barriers of small molecules on Ru, Rh, Ir and NiAl, derived from measurements (three are those of functionals that match molecular beams, one of them RPBE), the mean absolute error was 0.41 eV (46% of the mean size) in rev-vdW-DF2, 0.50 (55%) in r²SCAN+rVV10, 0.35 (39%) in optB88-vdW and 0.16 (18%) in RPBE. On average rev-vdW-DF2 put the 7 from the gas 0.56 eV (77%) too low, the 5 splittings on the surface 0.29 eV (31%) too low and the 3 recombinations 0.28 eV (22%) too high. In rev-vdW-DF2, 29 differences between them of over 0.2 eV (0.87 on average) were 58% off, and 86% had the right sign. So rev-vdW-DF2 missed our pass mark (0.2 eV and 25%, with differences under 50% off and 85% right in sign). RPBE met it. Trends between faces are barely tested. No measured case had a halogen, a precursor or a large ligand, or was on Mo or a silicide. In all 26 whole reactions that were checked against tabulated enthalpies (of metal halides, carbonyls and RuO₄), all four methods put the way from the gaseous precursor to the film too far uphill, by a mean 1.6 to 1.9 eV a molecule (47% to 57% of the mean size). Their spread doesn't show this error, and how it's shared among the steps is unknown."], "members": [{"member": "Al₃Ta(110)", "optB88-vdW": 0.59, "RPBE": 0.42}, {"member": "Al₃Ti(110)", "rev-vdW-DF2": 0.58, "r²SCAN+rVV10": 0.58, "optB88-vdW": 0.62, "RPBE": 0.43}, {"member": "D0₂₃-ZrAl₃(110)", "rev-vdW-DF2": 0.54, "r²SCAN+rVV10": 0.58, "optB88-vdW": 0.56, "RPBE": 0.38}, {"member": "IrAl(110)", "rev-vdW-DF2": 0.95, "r²SCAN+rVV10": 0.97, "optB88-vdW": 1.01, "RPBE": 0.69}, {"member": "RhAl(110)", "rev-vdW-DF2": 0.94, "r²SCAN+rVV10": 1.08, "optB88-vdW": 0.91, "RPBE": 0.61}, {"member": "RuAl(100)", "rev-vdW-DF2": 0.55, "optB88-vdW": 0.54, "RPBE": 0.38}, {"member": "RuAl(110)", "rev-vdW-DF2": 1.15, "r²SCAN+rVV10": 1.23, "optB88-vdW": 1.16, "RPBE": 0.92}, {"member": "γ-TiAl(110)", "rev-vdW-DF2": 0.68, "r²SCAN+rVV10": 0.7, "optB88-vdW": 0.72, "RPBE": 0.54}]}]}